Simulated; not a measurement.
{"formula": "FeCo5Ga4", "space_group": "P4/mmm", "property": "orbital make-up of the electronic states", "method": {"name": "r²SCAN, with Löwdin's projections of the states", "program": "our DFT code", "known_error": "In our tests on 61 crystals, our DFT code and VASP agreed within 0.05 eV on a centre and 1 point on a share nine times in ten, but another choice of orbitals often changes a share by 10 to 60% of itself, and typically moves a centre by 0.1 eV, or by 0.3 for an early metal's d and 0.7 for a metal's p."}, "notes": ["Our DFT code projects the states on free atoms' orbitals, made orthogonal by Löwdin's method, and our own script averages over energy, so counts and shares are approximate.", "A shell's centre is the mean energy of the middle 80% of its filled states, over all its element's atoms, and its marks are the means around their 10% and 90% points. Its count includes its share of the bonds, so a formally empty shell has one too.", "Energies are from the Fermi level, and states are counted down to −12 eV, or −17 for Ga 4s and Ga 4p. A shell may have gaps between its marks, so its centre is a mean and needn't be a level. Weight in a distant band can pull a mark far out, and the centre too.", "Densities of states are of both spins, and are converged to about 5%, except beside narrow peaks and in dips. Those at the Fermi level are averaged over about 0.1 eV, so beside a steep edge they take in its tail.", "The rest of the states lies in shells that aren't named, such as most elements' outer s, or in no orbital, as between the atoms. Most metals' empty p shells aren't projected on, so their neighbours' counts and shares take in part of that weight.", "The remaining notes are on the crystal's structure and ground state.", "r²SCAN puts the magnetic metals Cr, Fe and Co too low in energy beside many of their compounds, so one that has been made can seem unstable, most of all where that element is among its competing phases.", "r²SCAN can give a metal moments that are too large, or that the real one lacks, and can choose the wrong order."], "values": {"filled_shells": {"Fe 3d": {"electrons_per_atom": 6.6, "centre_eV": -3.47, "lower_mark_eV": -5.3, "upper_mark_eV": -1.7}, "Co 3d": {"electrons_per_atom": 8.0, "centre_eV": -2.04, "lower_mark_eV": -4.2, "upper_mark_eV": -0.8}, "Ga 4s": {"electrons_per_atom": 1.1, "centre_eV": -7.8, "lower_mark_eV": -10.9, "upper_mark_eV": -4.3}, "Ga 4p": {"electrons_per_atom": 2.4, "centre_eV": -4.59, "lower_mark_eV": -9.1, "upper_mark_eV": -1.5}}, "states_at_the_fermi_level_per_eV_per_atom": 0.26, "mean_states_per_eV_per_atom_in_ranges_from_the_fermi_level": {"−1.5 to 0 eV": 1.13, "−0.3 to 0 eV": 0.31, "0 to 0.3 eV": 0.3, "0 to 1.5 eV": 0.59}, "shares_at_the_fermi_level_percent": {"Co 3d": 66, "Ga 4p": 17, "Fe 3d": 3, "Ga 4s": 2, "the rest": 12}, "states_at_the_fermi_level_per_eV_per_atom_of_its_element": {"Fe 3d": 0.08, "Co 3d": 0.34, "Ga 4s": 0.014, "Ga 4p": 0.11}}, "structure": {"cell": {"a": 2.885, "c": 13.982}, "sites": [["Fe", "1a", 0, 0, 0], ["Co", "1d", 0.5, 0.5, 0.5], ["Co", "2h", 0.5, 0.5, 0.0969], ["Co", "2h", 0.5, 0.5, 0.2996], ["Ga", "2g", 0, 0, 0.1991], ["Ga", "2g", 0, 0, 0.3999]], "relaxed_in": "r²SCAN", "starting_structure": "a calculated one from the Alexandria database"}, "ground_state": {"method": "r²SCAN", "program": "our DFT code", "energy_above_hull_meV_per_atom": 14, "magnetic_order": "ferrimagnetic"}, "notes_on_the_results": {"notes": ["Within 1.5 eV of the Fermi level the density of states, per eV and atom and averaged over about 0.1 eV, is highest (2.02) at −1.20 eV. It stays above half of that from −2.88 to −0.63 eV. Within 1.5 eV of the Fermi level it is lowest (0.26) at the Fermi level."]}, "run_times": {"this_property": ["Our DFT code, r²SCAN single point with density of states (10 atoms, 432 k-points, 2,645-point k-mesh for the density of states, spin-polarised): 37 s on 16 vCPUs (AMD EPYC)."]}}